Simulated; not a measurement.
{"formula": "BaZnS2", "space_group": "Pnma", "property": "Seebeck coefficient against doping and temperature", "of": {"carriers": "electrons"}, "method": {"name": "Boltzmann equation at a constant relaxation time, on HSE06's bands with spin–orbit coupling, as our own script fitted them to its levels and r²SCAN's", "program": "The DFT code and BoltzTraP2 26.3.1", "known_error": "In our only tests with gaps over 1 eV in r²SCAN, on three oxides and TiCoSb, whose gaps reach 2.2 eV, it fell short of all 14 measured coefficients, typically by a third. Our checks add no k-points between the lines that a note describes, so a value can occasionally be off by several times what they show, above all where many bands cross near an edge, as in a supercell."}, "notes": ["Each mass is that of one parabolic band with as many electrons and the same conductivity or Seebeck coefficient.", "The values without an axis are for grains of all orientations side by side.", "While one sign of carrier conducts, the coefficient depends on how the relaxation time changes with energy, and not on its length. The second set of values has scattering in proportion to the density of states, which in doped crystals missed measurements by more, nearly always falling short, and sometimes had the wrong sign.", "Doping only moves the Fermi level in the static crystal's bands, which is crude at 10²¹ per cm³. Phonon drag and polarons are left out, and whether the crystal can be so doped or so heated isn't calculated.", "The remaining notes are on the crystal's structure and ground state.", "The gap in r²SCAN+rVV10 is typically 20 to 30% too narrow, by our tests."], "caution": "Some of these results are doubtful; see the notes after them.", "values": {"net_doping_per_cm3": [1e+18, 1e+19, 1e+20, 1e+21], "seebeck_coefficient_microvolt_per_K": {"300 K": [-396, -206, -66, null], "600 K": [-488, -293, -123, null], "900 K": [-547, -351, -171, null]}, "seebeck_coefficient_with_scattering_by_density_of_states_microvolt_per_K": {"300 K": [-351, -165, -40, null], "600 K": [-438, -244, -80, null], "900 K": [-489, -293, -115, null]}, "seebeck_coefficient_by_axis_microvolt_per_K": {"a": {"300 K": [-394, -204, -60, null], "600 K": [-480, -285, -111, null], "900 K": [-532, -336, -154, null]}, "b": {"300 K": [-398, -208, -68, null], "600 K": [-491, -296, -126, null], "900 K": [-552, -356, -176, null]}, "c": {"300 K": [-396, -206, -66, null], "600 K": [-489, -294, -125, null], "900 K": [-547, -351, -171, null]}}, "conductivity_over_relaxation_time_1e18_per_ohm_m_s": {"300 K": [0.063, 0.63, 6.0, null], "600 K": [0.061, 0.61, 5.9, null], "900 K": [0.059, 0.59, 5.7, null]}, "conductivity_over_relaxation_time_by_axis_1e18_per_ohm_m_s": {"a": {"300 K": [0.037, 0.37, 3.3, null], "600 K": [0.035, 0.34, 3.1, null], "900 K": [0.032, 0.31, 2.9, null]}, "b": {"300 K": [0.094, 0.94, 9.1, null], "600 K": [0.092, 0.92, 9.1, null], "900 K": [0.091, 0.91, 9.0, null]}, "c": {"300 K": [0.059, 0.58, 5.5, null], "600 K": [0.057, 0.57, 5.5, null], "900 K": [0.055, 0.55, 5.4, null]}}, "fermi_level_above_the_conduction_band_bottom_eV": {"300 K": [-0.05, 0.02, 0.16, null], "600 K": [-0.16, -0.04, 0.14, null], "900 K": [-0.29, -0.11, 0.11, null]}, "conductivity_mass_in_electron_masses": {"300 K": [0.45, 0.45, 0.47, null], "600 K": [0.46, 0.46, 0.48, null], "900 K": [0.48, 0.48, 0.49, null]}, "seebeck_mass_in_electron_masses": {"300 K": [0.47, 0.47, 0.49, null], "600 K": [0.48, 0.48, 0.5, null], "900 K": [0.51, 0.51, 0.53, null]}, "highest_power_factor_over_relaxation_time_1e10_W_per_m_K2_s": {"300 K": 3.1, "600 K": 11, "900 K": 23}, "doping_at_that_power_factor_per_cm3": {"300 K": 7e+20, "600 K": 7e+20, "900 K": 8e+20}, "seebeck_coefficient_at_that_power_factor_microvolt_per_K": {"300 K": -29, "600 K": -55, "900 K": -77}, "with_a_coefficient_of_at_least_100_microvolt_per_K": {"highest_power_factor_over_relaxation_time_1e10_W_per_m_K2_s": {"300 K": 3.1, "600 K": 8.9, "900 K": 20}, "doping_at_that_power_factor_per_cm3": {"300 K": 3e+19, "600 K": 1e+20, "900 K": 4e+20}, "seebeck_coefficient_at_that_power_factor_microvolt_per_K": {"300 K": -132, "600 K": -119, "900 K": -101}}, "gap_of_these_bands_eV": 2.78}, "structure": {"cell": {"a": 7.008, "b": 4.023, "c": 13.862}, "sites": [["Ba", "4c", 0.2316, 0.25, 0.1272], ["Zn", "4c", 0.2569, 0.25, 0.8617], ["S", "4c", 0.0125, 0.25, 0.7454], ["S", "4c", 0.2553, 0.25, 0.4494]], "relaxed_in": "r²SCAN+rVV10", "starting_structure": "a calculated one from the Open Quantum Materials Database"}, "ground_state": {"method": "r²SCAN+rVV10", "program": "dft", "energy_above_hull_meV_per_atom": 27, "magnetic_order": "none"}, "notes_on_the_results": {"notes": ["The bands are r²SCAN's, corrected by a fit to HSE06's own levels at 35 k-points. Near the edges the fit misses a point that is left out of it by about 2 meV, on average.", "The bands have a gap of 2.78 eV, against a gap of 2.22 eV in r²SCAN with spin–orbit coupling.", "The sums count the calculated bands' states within 1.2 eV of the band edges, with BoltzTraP2's limit on the Fermi function's argument (fd._FD_XMAX) set to 60. For the second set, our script finds the mean squared velocity at each energy in bins of 0.005 meV, on up to eight randomly shifted k-meshes.", "BoltzTraP2 interpolated the bands from 637 k-points that symmetry leaves distinct, and misses further points near the edges by about 1 meV. The crystal's lattice planes lie up to 13.9 Å apart, so each k-point near a band edge was put on a line of 16 across the zone, at right angles to those planes. As a check, the sums were repeated with lines of half as many, and with a Fourier series that is smoother from one line to the next, each time with other random shifts. That changes the given tables of Seebeck coefficients and conductivities by 2% or less, with a coefficient's size taken as at least 86 μV/K and at most 500.", "A null Seebeck coefficient at one doping is where the Fermi level would lie over 0.5 eV beyond the gap, which wasn't calculated.", "The highest power factor is sought among the dopings of 10¹⁷ to 10²¹ per cm³ that give the coefficient the carriers' own sign, and leave the Fermi level within 0.5 eV of the gap. At 300, 600 and 900 K it is still rising at one of those limits. At 300, 600 and 900 K its coefficient is under 100 μV/K in size, so the carriers' own conduction of heat would leave a poor thermoelectric."]}, "run_times": {"this_property": ["r²SCAN single point, 2 runs (16 atoms): 10 s (24 k-points) and 19 s (96 k-points) on 4 vCPUs (AMD EPYC).", "r²SCAN single point with band energies (16 atoms, 24 k-points, bands at 72 k-points): 12 s on 16 vCPUs (AMD EPYC).", "r²SCAN single point with band energies (16 atoms, 24 k-points, bands at 5 k-points): 10 s on 4 vCPUs (AMD EPYC).", "r²SCAN+SOC single point with band energies, 9 runs (16 atoms, 24 k-points): from 19 s (bands at 5 k-points) to 3.5 min (bands at 104 k-points) on 16 vCPUs, summing to 13 min.", "Gaussian-process model of a hybrid's correction to the bands, 3 runs: 2 s each on 4 vCPUs (AMD EPYC), summing to 6 s.", "HSE06+SOC single point with band energies, 2 runs (16 atoms, 8 k-points, light settings): 3.1 min (bands at 18 k-points) and 4.7 min (bands at 12 k-points) on 16 vCPUs.", "BoltzTraP2, band interpolation and Boltzmann transport, 3 runs (16 atoms, 15 bands): from 9 s (339 irreducible k-points) to 19 s (637 irreducible k-points) on 4 vCPUs (AMD EPYC), summing to 45 s.", "Together these used 5.8 vCPU-hours."]}}